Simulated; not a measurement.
{"formula": "Mg3ZnSe4", "space_group": "P-43m", "property": "lattice thermal conductivity", "of": {"temperature_K": 300}, "method": {"name": "the phonons' Boltzmann equation with three-phonon, four-phonon and isotope scattering, and wave-like tunnelling between branches, on forces from r²SCAN+rVV10", "program": "The DFT code, phono3py 4.13 and FourPhonon 1.3, with our own scripts for the force constants", "known_error": "In our test of r²SCAN near 300 K on 44 crystals that are bonded in three dimensions, it lay typically 13% above single crystals' measured values and 50% above polycrystals', and one in ten was off by a factor of 2."}, "notes": ["Mg and Zn are ordered here on sites with like surroundings, over which a real sample may mix them at random. The conductivity is the ordered model's. Scattering by disorder is left out, so the disordered alloy's may be several times lower, above all where it mixes unlike masses.", "The conductivity is a mean over directions, for the perfect lattice as it is at 0 K, whether or not that survives to this temperature.", "The force constants were fitted to the forces in 78 randomly displaced supercells, with Born charges found by perturbation theory with r²SCAN.", "The strongest bonds set the cubic forces' share, which says little of a loosely held atom.", "The carriers' medians are weighted by the heat that each mode carries, and that of the free path needn't be the product of the other two. These medians follow whichever modes still carry the heat, so more scattering can raise them.", "Branches are counted from the lowest at each wavevector.", "The phonons' mesh has 1,331 wavevectors, and a listed mode's share of the heat is that of all its equivalent wavevectors together. The modes nearest Γ also stand for the longer waves that the mesh misses, so their shares, and those of the lowest frequencies, depend on the mesh. The four-phonon rates are sampled at random, so the lifetime and share of a mode that is scattered mostly that way can be far off.", "Tunnelling between branches is in the conductivity, and is left out of the shares of the heat and of the medians. Tunnelling isn't calculated again for any figure in grains, with one isotope or without four-phonon scattering.", "The grains' walls are taken to scatter every phonon.", "Wavevectors q are in the reciprocal axes of the conventional cell.", "The remaining notes are on the crystal's structure and ground state.", "The gap in r²SCAN+rVV10 is typically 20 to 30% too narrow, by our tests."], "values": {"conductivity_W_per_m_K": 16, "isotopically_pure_conductivity_W_per_m_K": 17, "conductivity_in_100_nm_grains_W_per_m_K": 7.4, "lattice_thermal_diffusivity_mm2_per_s": 10, "isochoric_heat_capacity_MJ_per_m3_K": 1.52, "heat_carriers": {"median_free_path_nm": 130, "median_speed_km_per_s": 2.4, "median_lifetime_ps": 47, "percent_of_heat_capacity_that_carries_half_the_heat": 1.8}, "frequency_below_which_heat_is_carried_cm-1": {"50%": 47, "90%": 99}, "percent_of_heat_by_frequency_cm-1": {"0 to 20": 12, "20 to 40": 29, "40 to 60": 25, "60 to 80": 15, "80 to 100": 9, "100 to 120": 4, "120 to 140": 3, "over 140": 3}, "percent_of_heat_by_branch": {"1": 24, "2": 27, "3": 22, "4": 2, "5": 3, "6": 4, "7 to 24": 17}, "modes_that_carry_the_most_heat": [{"branch": 3, "at": "q = (1/11, 1/11, 0)", "equivalent_wavevectors": 12, "frequency_cm-1": 34, "speed_km_per_s": 4.5, "lifetime_ps": 160, "percent_of_heat": 6.1}, {"branch": 1, "at": "q = (1/11, 0, 0)", "equivalent_wavevectors": 6, "frequency_cm-1": 14, "speed_km_per_s": 2.6, "lifetime_ps": 640, "percent_of_heat": 4.8}, {"branch": 2, "at": "q = (1/11, 0, 0)", "equivalent_wavevectors": 6, "frequency_cm-1": 14, "speed_km_per_s": 2.6, "lifetime_ps": 640, "percent_of_heat": 4.8}, {"branch": 3, "at": "q = (1/11, 0, 0)", "equivalent_wavevectors": 6, "frequency_cm-1": 22, "speed_km_per_s": 4.2, "lifetime_ps": 210, "percent_of_heat": 4.2}, {"branch": 3, "at": "q = (2/11, 1/11, 0)", "equivalent_wavevectors": 24, "frequency_cm-1": 52, "speed_km_per_s": 4.2, "lifetime_ps": 58, "percent_of_heat": 3.0}, {"branch": 1, "at": "q = (2/11, 1/11, 0)", "equivalent_wavevectors": 24, "frequency_cm-1": 23, "speed_km_per_s": 2.6, "lifetime_ps": 110, "percent_of_heat": 2.2}, {"branch": 3, "at": "q = (2/11, 1/11, 1/11)", "equivalent_wavevectors": 24, "frequency_cm-1": 59, "speed_km_per_s": 4.2, "lifetime_ps": 37, "percent_of_heat": 1.9}, {"branch": 2, "at": "q = (3/11, 2/11, 1/11)", "equivalent_wavevectors": 48, "frequency_cm-1": 45, "speed_km_per_s": 2.5, "lifetime_ps": 51, "percent_of_heat": 1.8}], "heat_capacity_weighted_anharmonic_linewidth_percent_of_frequency": 0.71, "cubic_forces_at_classical_thermal_displacements_percent_of_harmonic": 21, "four_phonon_percent_of_heat_carrying_phonons_scattering": 16, "tunnelling_percent_of_conductivity": 1}, "structure": {"cell": {"a": 5.857}, "sites": [["Mg", "3c", 0, 0.5, 0.5], ["Zn", "1a", 0, 0, 0], ["Se", "4e", 0.2434, 0.2434, 0.2434]], "relaxed_in": "r²SCAN+rVV10", "starting_structure": "a calculated one from the Alexandria database"}, "ground_state": {"method": "r²SCAN+rVV10", "program": "dft", "energy_above_hull_meV_per_atom": 31, "magnetic_order": "none"}, "notes_on_the_results": {"notes": ["The conductivity would be 20% higher without four-phonon scattering, and 2% lower in the relaxation-time approximation.", "Our own correction for the longest sound waves, which phono3py's mesh samples poorly, gives 10% of the conductivity.", "A separate calculation of its harmonic spectrum, by frozen waves, found no imaginary mode at its own wavevectors."]}, "run_times": {"this_property": ["Drawing of randomly displaced supercells: 1 s on 4 vCPUs (AMD EPYC).", "r²SCAN+rVV10 single point, 56 runs: from 7 s (32 atoms, 2×2×2 k-mesh) to 19 s (40 atoms, 16 k-points) on 16 vCPUs (AMD EPYC), summing to 11 min.", "r²SCAN+rVV10 single point, 26 runs: from 12 s (24 atoms, 2×2×2 k-mesh) to 22 s (40 atoms, 4 k-points) on 4 vCPUs (AMD EPYC), summing to 7.9 min.", "r²SCAN DFPT permittivity and Born charges with their ground state (8 atoms, 5×5×5 k-mesh, 5×5×5 k-mesh for the density and further k-points of its own for the field's response): 39 s on 4 vCPUs (Intel Xeon Platinum 8259CL).", "phono3py and FourPhonon, phonon Boltzmann transport with three-phonon scattering and randomly sampled four-phonon processes, after a fit of force constants to given forces (8 atoms, 1,331 three-phonon q-points): 67 s on 16 vCPUs (Intel Xeon).", "Together these used 3.7 vCPU-hours."]}}